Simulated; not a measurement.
{"formula": "V5Fe4Ru", "space_group": "P4/mmm", "property": "plasma frequency and Fermi velocity", "method": {"name": "r²SCAN", "program": "The DFT code and BoltzTraP2 26.3.1", "known_error": "In our tests on 28 metals, its plasma frequencies missed the measured ones by 13% in the median and were mostly too high, most of all in the magnets Fe and FeSn, at 1.7 and 2.6 times the measured."}, "notes": ["BoltzTraP2 interpolated the bands from 7095 irreducible k-points. The sums over the Fermi surface are at 300 K, without spin–orbit coupling. The plasma frequency is Drude's, unscreened. All electrons are taken to have one mean free path λ, which isn't calculated. Correlations that make electrons heavier are left out.", "These are the figures of the magnetic order that is given, and can change much with that order.", "The remaining notes are on the crystal's structure and ground state.", "r²SCAN puts the magnetic metals Cr, Fe and Co too low in energy beside many of their compounds, so one that has been made can seem unstable, most of all where that element is among its competing phases.", "r²SCAN can give a metal moments that are too large, or that the real one lacks, and can choose the wrong order."], "structure": {"cell": {"a": 2.941, "c": 14.732}, "sites": [["V", "1a", 0, 0, 0], ["V", "2g", 0, 0, 0.1987], ["V", "2g", 0, 0, 0.3956], ["Fe", "2h", 0.5, 0.5, 0.0997], ["Fe", "2h", 0.5, 0.5, 0.299], ["Ru", "1d", 0.5, 0.5, 0.5]], "relaxed_in": "r²SCAN", "starting_structure": "a calculated one from the Alexandria database"}, "values": {"plasma_frequency_eV": 4.69, "rms_fermi_velocity_1e5_m_per_s": 3.27, "resistivity_times_mean_free_path_1e-16_ohm_m2": 7.8, "lowest_plasma_frequency_eV": 3.93, "highest_plasma_frequency_eV": 5.03, "resistivity_times_mean_free_path_along_best_axis_1e-16_ohm_m2": 6.85, "resistivity_times_mean_free_path_along_worst_axis_1e-16_ohm_m2": 10.8, "spin_polarisation_of_current_percent": 8}, "ground_state": {"method": "r²SCAN", "program": "dft", "energy_above_hull_meV_per_atom": 104, "magnetic_order": "ferrimagnetic"}, "notes_on_the_results": {"notes": ["The plasma frequency is 5.03 eV in the ab plane and 3.93 along c, with a root mean square of 4.69.", "The resistivity times λ is 6.85 × 10⁻¹⁶ Ω m² in the ab plane and 10.8 along c, with a harmonic mean of 7.80.", "The mean plasma frequency is 3.45 eV for the majority spin and 3.18 eV for the minority spin, which add in squares. In these sums the two spins have 0.52 and 0.48 states per eV and atom, with root-mean-square velocities of 3.34 and 3.20 × 10⁵ m/s. With one relaxation time, the current's spin polarisation is 8%, in favour of the majority spin."]}, "run_times": {"this_property": ["r²SCAN single point with band energies, 29 runs (10 atoms, 676 k-points, spin-polarised): from 14 s (bands at 507 k-points) to 48 s (bands at 320 k-points) on 16 vCPUs, summing to 14 min.", "BoltzTraP2, band interpolation and Boltzmann transport, 5 runs (10 atoms): from 3 s (20 bands, 77 irreducible k-points) to 61 s (20 bands, 2,640 irreducible k-points) on 4 vCPUs (AMD EPYC), summing to 83 s.", "BoltzTraP2, band interpolation and Boltzmann transport (10 atoms, 20 bands, 7,095 irreducible k-points): 4.2 min on 32 vCPUs (Intel Xeon).", "Together these used 5.9 vCPU-hours."]}}